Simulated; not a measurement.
{"formula": "Nb2MoO6", "space_group": "P2/c", "property": "Raman spectrum", "method": {"name": "harmonic modes at Γ, from force constants by displacements in r²SCAN+U", "program": "The DFT code, with our own scripts for the modes and their symmetries", "known_error": "In our tests on 11 magnets with a gap, ten of them with a U, half of 62 measured Raman lines were met within 1.2%, and nine in ten within 3.8%."}, "notes": ["Only a few kinds of bond are examined in naming a mode's motion, so it may also stretch others.", "Scattering by magnons is left out.", "The remaining notes are on the crystal's structure and ground state.", "The gap in r²SCAN+U may be too narrow, but a U on Mo or W can also open a gap in a crystal that is really a metal.", "r²SCAN+U can choose the wrong magnetic order, or give one to a crystal that really has none."], "caution": "The crystal's structure or ground state is in some doubt; see the notes after the results.", "values": {"lines_allowed_by_symmetry": 27, "strongest_line_cm-1": null, "strongest_line_percent_of_area": null, "strongest_line_efficiency_1e-9_per_cm_per_sr": null, "total_efficiency_1e-9_per_cm_per_sr": null, "lines": [{"frequency_cm-1": 40, "symmetry": "Bg", "kinetic_energy_and_motion": "Nb 90%"}, {"frequency_cm-1": 129, "symmetry": "Bg", "kinetic_energy_and_motion": "Nb 71%, O 18%"}, {"frequency_cm-1": 159, "symmetry": "Ag", "kinetic_energy_and_motion": "Nb 49%, Mo 44%"}, {"frequency_cm-1": 163, "symmetry": "Bg", "kinetic_energy_and_motion": "Mo 65%, Nb 26%"}, {"frequency_cm-1": 215, "symmetry": "Bg", "kinetic_energy_and_motion": "Mo 82%"}, {"frequency_cm-1": 234, "symmetry": "Ag", "kinetic_energy_and_motion": "Mo 44%, Nb 41%"}, {"frequency_cm-1": 254, "symmetry": "Bg", "kinetic_energy_and_motion": "O 73%, Nb 18%"}, {"frequency_cm-1": 257, "symmetry": "Ag", "kinetic_energy_and_motion": "O 77%, Nb 23%"}, {"frequency_cm-1": 260, "symmetry": "Bg", "kinetic_energy_and_motion": "O 76%, Nb 21%"}, {"frequency_cm-1": 307, "symmetry": "Bg", "kinetic_energy_and_motion": "Nb 51%, O 46%"}, {"frequency_cm-1": 319, "symmetry": "Ag", "kinetic_energy_and_motion": "Nb 66%, O 34%"}, {"frequency_cm-1": 321, "symmetry": "Bg", "kinetic_energy_and_motion": "O 57%, Nb 43%"}, {"frequency_cm-1": 349, "symmetry": "Bg", "kinetic_energy_and_motion": "O 56%, Nb 28%, Mo 15%"}, {"frequency_cm-1": 364, "symmetry": "Ag", "kinetic_energy_and_motion": "O 91%"}, {"frequency_cm-1": 386, "symmetry": "Bg", "kinetic_energy_and_motion": "O 87%; stretches Nb–O"}, {"frequency_cm-1": 397, "symmetry": "Ag", "kinetic_energy_and_motion": "O 98%"}, {"frequency_cm-1": 409, "symmetry": "Bg", "kinetic_energy_and_motion": "O 97%; stretches Nb–O"}, {"frequency_cm-1": 457, "symmetry": "Ag", "kinetic_energy_and_motion": "O 98%; stretches Nb–O"}, {"frequency_cm-1": 465, "symmetry": "Bg", "kinetic_energy_and_motion": "O 96%; stretches Nb–O"}, {"frequency_cm-1": 480, "symmetry": "Ag", "kinetic_energy_and_motion": "O 97%; stretches Nb–O"}, {"frequency_cm-1": 509, "symmetry": "Ag", "kinetic_energy_and_motion": "O 94%; stretches Nb–O"}, {"frequency_cm-1": 557, "symmetry": "Bg", "kinetic_energy_and_motion": "O 91%; stretches Nb–O"}, {"frequency_cm-1": 581, "symmetry": "Bg", "kinetic_energy_and_motion": "O 93%; stretches Nb–O"}, {"frequency_cm-1": 602, "symmetry": "Ag", "kinetic_energy_and_motion": "O 97%; stretches Nb–O"}, {"frequency_cm-1": 624, "symmetry": "Bg", "kinetic_energy_and_motion": "O 92%; stretches Nb–O"}, {"frequency_cm-1": 664, "symmetry": "Ag", "kinetic_energy_and_motion": "O 95%; stretches Nb–O"}, {"frequency_cm-1": 721, "symmetry": "Ag", "kinetic_energy_and_motion": "O 98%; stretches Nb–O"}], "optical_modes_by_where_symmetry_allows_them": {"Raman": "12Ag + 15Bg", "infrared": "11Au + 13Bu"}}, "structure": {"cell": {"a": 4.603, "b": 9.051, "c": 5.152, "beta": 90.23}, "sites": [["Nb", "2e", 0, 0.0673, 0.25], ["Nb", "2e", 0, 0.4071, 0.25], ["Mo", "2f", 0.5, 0.7454, 0.25], ["O", "4g", 0.229, 0.2511, 0.4075], ["O", "4g", 0.2323, 0.4279, 0.9251], ["O", "4g", 0.2465, 0.0845, 0.9141]], "relaxed_in": "r²SCAN+U (U = 2.7 eV on Mo)", "starting_structure": "a calculated one from the Alexandria database"}, "ground_state": {"method": "r²SCAN+U", "program": "dft", "energy_above_hull_meV_per_atom": 71, "magnetic_order": "antiferromagnetic", "kind_of_order_is_decided_in_this_method": false}, "notes_on_the_results": {"notes": ["The lines' areas aren't calculated. The DFT code gives a magnet's only in a GGA, and in PBEsol without a U this one has no gap, or almost none.", "A separate calculation of its harmonic spectrum, by frozen waves, found no imaginary mode at its own wavevectors.", "The remaining notes are on the crystal's structure and ground state.", "The crystal's relaxation began in space group P-31m with 9 atoms in the primitive cell, and didn't keep that symmetry.", "The lowest calculated mixture of competing phases rests on the fitted energy of Mo, with which that metal's compounds are usually off by 0.1 eV for each of its atoms, and seldom by over 0.3. Alloys and other metal-rich compounds of Mo are left out in r²SCAN+U, and one of them might lower the mixture.", "The magnetic order is undecided, since the lowest states are too close to rank with confidence.", "Against the structure on which the magnetic orders were first compared, the lowest one's relaxation strains the crystal by up to 1.0% and shifts atoms by up to 0.14 Å."]}, "run_times": {"this_property": ["r²SCAN+U finite-difference Γ-point phonons with their ground state (36 atoms, 80 k-points, spin-polarised): 36 min on 16 vCPUs (Intel Xeon).", "PBEsol single point (36 atoms, 24 k-points, spin-polarised): 35 s on 4 vCPUs (Intel Xeon).", "Together these used 9.6 vCPU-hours."]}}